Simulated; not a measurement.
{"formula": "K2MgF4", "space_group": "I4/mmm", "property": "electronic permittivity and Born charges", "method": {"name": "HSE06 perturbation theory, with the ions held, on the structure from r²SCAN", "program": "dft", "known_error": "In our tests of HSE06 on 19 crystals without moments, the electronic permittivity was typically 2% from the measured one, and at worst 35% too low."}, "notes": ["The indices and the reflectance, at normal incidence, hold well below the gap and above the vibrations, and the polarisability is by Clausius and Mossotti's relation. A single permittivity is a mean over directions, and the single index and the reflectance follow from the mean electronic permittivity. The principal indices are listed lowest first, and the birefringence is their spread.", "Tensors have x along a and y in the plane of a and b, and a Born tensor is that of the atom at its site's listed position, with a row for each direction of the field. An element's sites are numbered in the structure's order.", "The structure's stability wasn't tested in HSE06.", "The remaining notes are on the crystal's structure and ground state.", "The gap of a halide in r²SCAN is typically 25 to 35% too narrow, by our tests."], "values": {"electronic_permittivity": 1.92, "refractive_index": 1.39, "principal_refractive_indices": [1.386, 1.388, 1.388], "birefringence": 0.002, "reflectance_below_the_gap": 0.026, "electronic_polarisability_Å3_per_formula_unit": 5.78, "electronic_permittivity_tensor": [[1.93, 0, 0], [0, 1.93, 0], [0, 0, 1.92]], "born_charges_e": [{"site": "K", "mean": 1.16, "tensor": [[1.15, 0, 0], [0, 1.15, 0], [0, 0, 1.18]]}, {"site": "Mg", "mean": 1.98, "tensor": [[2.01, 0, 0], [0, 2.01, 0], [0, 0, 1.91]]}, {"site": "F1", "mean": -1.06, "tensor": [[-0.98, 0, 0], [0, -1.27, 0], [0, 0, -0.93]]}, {"site": "F2", "mean": -1.09, "tensor": [[-1.03, 0, 0], [0, -1.03, 0], [0, 0, -1.21]]}]}, "measured": ["Measured: refractive index 1.379 (tetragonal, at 589 nm, in the basal plane).", "Measured: refractive index 1.379 (at 589 nm, middle principal value)."], "structure": {"cell": {"a": 3.959, "c": 13.126}, "sites": [["K", "4e", 0, 0, 0.3524], ["Mg", "2a", 0, 0, 0], ["F", "4c", 0, 0.5, 0], ["F", "4e", 0, 0, 0.1522]], "relaxed_in": "r²SCAN", "starting_structure": "a calculated one from the Materials Project"}, "ground_state": {"method": "r²SCAN", "program": "dft", "energy_above_hull_meV_per_atom": 0, "magnetic_order": "none"}, "run_times": {"this_property": ["HSE06 single point (7 atoms, 32 k-points): 12 s on 16 vCPUs (AMD EPYC).", "HSE06 DFPT permittivity and Born charges with their ground state (7 atoms, 32 k-points, further k-points of its own for the field's response): 17 s on 16 vCPUs (AMD EPYC).", "Together these used 7.7 vCPU-minutes."]}}